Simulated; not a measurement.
{"material": "amorphous Ge₃₂As₁₃Se₅₅", "family": "infrared chalcogenide glasses", "design": {"base": "Se", "second": "Ge", "second_percent": 32, "third": "As", "third_percent": 13, "fourth": null, "fourth_percent": 0}, "nominal_atomic_percent": {"As": 13.0, "Ge": 32.0, "Se": 55.0}, "method": "A learned potential (a NEP) cooled 6 melts of about 100 atoms (starting temperature 1200 K) at 0.7 K/ps, under 0.3 GPa, and another, PET-MAD, annealed them. r²SCAN+rVV10 then relaxed each glass's atoms and volume at 0 K. The melts were cooled under a load, which was chosen to bring six trial glasses near their measured densities. So fast a quench leaves more disorder than a real glass has, and the composition may really crystallise or unmix. VASP then calculated the cells in r²SCAN+rVV10 at one k-point, without spin. A cell counts as relaxed if no force is over 0.15 eV/Å. A learned potential proposes how the ions follow a strain or a field, and directions in which it slides are pinned. That can leave one cell's modulus a fifth too high. The moduli are Voigt's averages, an upper bound. Neighbours are counted within 0.4 Å of the sum of their covalent radii but not across four-membered rings, and their means are over the atoms. The mean bond length averages each kind of bond's median. The formation energy is from the elements' crystals and molecules, whose runs had their own cutoff and k-meshes, with no correction. The electrons' responses are plain r²SCAN's. The spectrum is of independent electrons on a finer mesh, with the empty bands raised by HSE06's shift. Tauc's line is fitted where α is 100,000 to 400,000 per cm. The index is at 1550 nm, from that spectrum alone. The index leaves out the defects' absorption, below the Tauc gap or under 0.25 eV in r²SCAN. A nearly gapless cell's index can be a fifth from the others'.", "check_against_measurements": {"summary": "Against measurements on chalcogenide films and glasses, this method's mean error, and its root-mean-square error in a change, were: density 3% low and 4% (32 cases, and 1 with no value); Young's modulus 14% low and 20% (32 cases); index 7% high and 11% (18 cases); dielectric constant κ 4% high and 24% (8 cases, and 2 with no value); Tauc gap 22% low and 29% (27 cases). Over amorphous materials of all sorts, they were 1% high and 2% for 50 bond lengths, and 1% high and 13% for 53 coordination numbers. Between like materials the Tauc gap did no better than predicting no change. There were too few cases to judge dielectric constant κ. No formation energy or thermal conductivity was compared.", "properties": {"density": {"bar": "met", "least_change_taken_as_resolved": "10%"}, "Young's modulus": {"bar": "missed, with an error in a change of 20%, against a bar of 13% and 44% for predicting no change", "least_change_taken_as_resolved": "22%"}, "refractive index": {"bar": "missed, with an error in a change of 11%, against a bar of 3.5% and 22% for predicting no change", "least_change_taken_as_resolved": "13%"}, "mean bond length": {"bar": "missed, with an error in a change of 2.7% among films, against a bar of 2% and 22% for predicting no change", "least_change_taken_as_resolved": "4%"}, "mean coordination number": {"bar": "missed, with an error in a change of 13% (15% among films), against a bar of 10% and 69% for predicting no change", "least_change_taken_as_resolved": "17%"}}, "failed": {"Tauc gap, between like materials": "an error in a change of 29%, against a bar of 9% and 24% for predicting no change"}}, "remarks": ["Tauc's line is fitted to the cells' mean r²SCAN spectrum of independent electrons, raised by that much, where α is 100,000 to 400,000 cm⁻¹."], "density_g_per_cm3": {"mean": 4.472, "standard_error": 0.037, "cells": 6}, "youngs_modulus_gpa": {"mean": 20.595, "standard_error": 1.148, "cells": 6}, "refractive_index": {"mean": 2.89, "standard_error": 0.042, "cells": 4}, "static_dielectric_constant": {"mean": 12.723, "standard_error": 0.99, "cells": 4}, "tauc_gap_ev": {"mean": 1.329, "standard_error": 0.029, "cells": 4}, "mean_coordination": {"mean": 2.773, "standard_error": 0.009, "cells": 6}, "mean_bond_length_angstrom": {"mean": 2.416, "standard_error": 0.002, "cells": 6}, "formation_energy_ev_per_atom": {"mean": -0.136, "standard_error": 0.003, "cells": 6}, "reuss_lower_bound_on_youngs_modulus_gpa": 18.732, "neighbours": {"As": {"As": {"number": 0.718, "median_distance_angstrom": 2.5}, "Ge": {"number": 0.872, "median_distance_angstrom": 2.499}, "Se": {"number": 1.462, "median_distance_angstrom": 2.418}}, "Ge": {"As": {"number": 0.356, "median_distance_angstrom": 2.499}, "Ge": {"number": 0.272, "median_distance_angstrom": 2.521}, "Se": {"number": 3.094, "median_distance_angstrom": 2.398}}, "Se": {"As": {"number": 0.347, "median_distance_angstrom": 2.418}, "Ge": {"number": 1.796, "median_distance_angstrom": 2.398}}}, "spectrum": {"note": "Near and below the gap it includes the defect states that so fast a quench leaves.", "photon_energy_ev": [0.3, 0.8, 1.3, 1.8, 2.3, 2.8, 3.3, 3.8, 4.3], "epsilon_2": [0.0, 0.003, 0.521, 2.097, 3.784, 5.75, 7.411, 8.386, 8.821]}, "notes_on_the_results": {"remarks": ["HSE06's highest filled and lowest empty levels at Γ, which may be a defect's, lie 1.50, 1.13, 1.00, 1.56 eV apart in the cells. It puts the six levels on each side of the gap 0.45 eV further apart, on average, than r²SCAN does.", "The cells' own indices are 2.808, 2.840, 2.997, 2.912, and those cells' mean density is 4.460 g/cm³."]}, "run_times": ["melt and quench on a learned NEP in LAMMPS, and an anneal on PET-MAD-S 1.6, 6 runs (96 to 102 atoms): 1,126 to 1,369 s each on 4 vCPUs (AMD EPYC).", "r²SCAN+rVV10 relaxation in VASP, 6 runs (96 to 102 atoms): 844 to 1,721 s each on 16 vCPUs (AMD EPYC, Intel Xeon).", "r²SCAN response to a field in VASP, 4 runs (96 to 102 atoms): 1,844 to 3,014 s each on 16 vCPUs (AMD EPYC, Intel Xeon).", "r²SCAN+rVV10 force constants in VASP, 4 runs (96 to 102 atoms): 471 to 736 s each on 16 vCPUs (AMD EPYC, Intel Xeon).", "r²SCAN+rVV10 elastic constants in VASP, 6 runs (96 to 102 atoms): 709 to 1,121 s each on 16 vCPUs (AMD EPYC, Intel Xeon).", "HSE06 levels in VASP, 4 runs (96 to 102 atoms): 164 to 287 s each on 16 vCPUs (AMD EPYC, Intel Xeon).", "r²SCAN optical spectrum in VASP, 4 runs (96 to 102 atoms): 317 to 739 s each on 16 vCPUs (AMD EPYC, Intel Xeon)."]}